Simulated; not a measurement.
{"formula": "RbH2PO4", "space_group": "P2_1/m", "property": "orbital make-up of the electronic states", "method": {"name": "r²SCAN, with Löwdin's projections of the states", "program": "our DFT code", "known_error": "In our tests on 61 crystals, our DFT code and VASP agreed within 0.05 eV on a centre and 1 point on a share nine times in ten, but another choice of orbitals often changes a share by 10 to 60% of itself, and typically moves a centre by 0.1 eV, or by 0.3 for an early metal's d and 0.7 for a metal's p."}, "notes": ["Our DFT code projects the states on free atoms' orbitals, made orthogonal by Löwdin's method, and our own script averages over energy, so counts and shares are approximate.", "A shell's centre is the mean energy of the middle 80% of its filled states, over all its element's atoms, and its marks are the means around their 10% and 90% points. Its count includes its share of the bonds, so a formally empty shell has one too.", "What a shell has below the lowest energy that is counted, as in the 2s bands of N, O and F, is left out, so its count can be short.", "Energies are from the valence-band top, and states are counted down to −12 eV, or −17 for Rb 4p. A shell may have gaps between its marks, so its centre is a mean and needn't be a level. Weight in a distant band can pull a mark far out, and the centre too.", "The shares of the highest filled and the lowest empty state are means over any states that are degenerate with them. Those within 0.3 eV can differ, since a flatter band nearby can outweigh that state.", "These states are calculated without spin–orbit coupling, which would split Rb 4p.", "The remaining notes are on the crystal's structure and ground state.", "The gap in r²SCAN is typically 20 to 30% too narrow, by our tests."], "caution": "Some of these results are doubtful; see the notes after them.", "values": {"filled_shells": {"Rb 4p": {"electrons_per_atom": 6.0, "centre_eV": -8.31, "lower_mark_eV": -8.4, "upper_mark_eV": -8.1}, "H 1s": {"electrons_per_atom": 0.4, "centre_eV": -7.77, "lower_mark_eV": -9.4, "upper_mark_eV": -4.7}, "P 3p": {"electrons_per_atom": 1.1, "centre_eV": -5.06, "lower_mark_eV": -7.9, "upper_mark_eV": -2.5}, "O 2p": {"electrons_per_atom": 5.1, "centre_eV": -2.73, "lower_mark_eV": -7.3, "upper_mark_eV": -0.5}}, "shares_within_0.3_eV_of_the_valence_band_top_percent": {"O 2p": 99, "the rest": 1}, "shares_within_0.3_eV_of_the_conduction_band_bottom_percent": {"H 1s": 4, "O 2p": 2, "the rest": 93}, "shares_of_the_highest_filled_state_percent": {"O 2p": 99, "the rest": 1}, "shares_of_the_lowest_empty_state_percent": {"H 1s": 4, "O 2p": 1, "the rest": 95}}, "structure": {"cell": {"a": 4.875, "b": 6.021, "c": 7.481, "beta": 107.49}, "sites": [["Rb", "2e", 0.2751, 0.25, 0.7444], ["H", "2a", 0, 0, 0], ["H", "2e", 0.6823, 0.25, 0.3718], ["P", "2e", 0.211, 0.25, 0.2451], ["O", "2e", 0.5015, 0.25, 0.4099], ["O", "2e", 0.9726, 0.25, 0.3341], ["O", "4f", 0.2126, 0.0401, 0.1262]], "relaxed_in": "r²SCAN", "starting_structure": "a calculated one from the Materials Project"}, "ground_state": {"method": "r²SCAN", "program": "our DFT code", "energy_above_hull_meV_per_atom": 12, "magnetic_order": "none"}, "notes_on_the_results": {"notes": ["The highest energy at which Rb 4p holds most of the states is −8.10 eV, with no empty range between that and the next filled states.", "The rest of the states lies in shells that aren't named, such as most elements' outer s, or in no orbital, as between the atoms. At the conduction-band bottom it is so large that the named shells are a poor description. Most metals' empty p shells aren't projected on, so their neighbours' counts and shares take in part of that weight.", "The remaining notes are on the crystal's structure and ground state.", "The crystal lies 12 meV per atom above another structure of this formula, one from the Materials Project in space group Fdd2."]}, "run_times": {"this_property": ["Our DFT code, r²SCAN single point with density of states (16 atoms, 96 k-points, 864-point k-mesh for the density of states): 18 s on 16 vCPUs (AMD EPYC)."]}}